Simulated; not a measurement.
{"material": "amorphous Ag₁₈Ge₁₇Sb₁₇Se₄₈", "family": "selector and phase-change alloys", "design": {"base": "Se", "second": "Ag", "second_percent": 18, "third": "Sb", "third_percent": 17, "fourth": "Ge", "fourth_percent": 17}, "nominal_atomic_percent": {"Ag": 18.0, "Ge": 17.0, "Sb": 17.0, "Se": 48.0}, "method": "The learned potential PET-MAD-S 1.6 cooled 6 melts of about 100 atoms (starting temperature 1100 to 1200 K) at 8.3 to 9.2 K/ps, under 1 GPa and with its pressure corrected to DFT's, to 45% of their starting temperature, and then to 300 K in a few ps. r²SCAN+rVV10 then relaxed each glass's atoms and volume at 0 K. The melts were cooled under a load, which was chosen to bring six trial glasses near their measured densities. So fast a quench leaves more disorder than a real glass has, and the composition may really crystallise or unmix. VASP then calculated the cells in r²SCAN+rVV10 at one k-point, without spin. A cell counts as relaxed if no force is over 0.15 eV/Å. A learned potential proposes how the ions follow a strain or a field, and directions in which it slides are pinned. That can leave one cell's modulus a fifth too high. The moduli are Voigt's averages, an upper bound. Neighbours are counted within 0.4 Å of the sum of their covalent radii but not across four-membered rings, and their means are over the atoms. The mean bond length averages each kind of bond's median. The formation energy is from the elements' crystals and molecules, whose runs had their own cutoff and k-meshes, with no correction. The electrons' responses are plain r²SCAN's. The spectrum is of independent electrons on a finer mesh, with the empty bands raised by HSE06's shift. Tauc's line is fitted where α is 100,000 to 400,000 per cm. The index is at 1550 nm, from that spectrum alone. The index leaves out the defects' absorption, below the Tauc gap or under 0.25 eV in r²SCAN. A nearly gapless cell's index can be a fifth from the others'.", "check_against_measurements": {"summary": "Against measurements on chalcogenide films and glasses, this method's mean error, and its root-mean-square error in a change, were: density 3% low and 4% (32 cases, and 1 with no value); Young's modulus 14% low and 20% (32 cases); index 7% high and 11% (18 cases); dielectric constant κ 4% high and 24% (8 cases, and 2 with no value); Tauc gap 22% low and 29% (27 cases). Over amorphous materials of all sorts, they were 1% high and 2% for 50 bond lengths, and 1% high and 13% for 53 coordination numbers. Between like materials the Tauc gap did no better than predicting no change. There were too few cases to judge dielectric constant κ. No formation energy or thermal conductivity was compared.", "properties": {"density": {"bar": "met", "least_change_taken_as_resolved": "10%"}, "Young's modulus": {"bar": "missed, with an error in a change of 20%, against a bar of 13% and 44% for predicting no change", "least_change_taken_as_resolved": "22%"}, "refractive index": {"bar": "missed, with an error in a change of 11%, against a bar of 3.5% and 22% for predicting no change", "least_change_taken_as_resolved": "13%"}, "mean bond length": {"bar": "missed, with an error in a change of 2.7% among films, against a bar of 2% and 22% for predicting no change", "least_change_taken_as_resolved": "4%"}, "mean coordination number": {"bar": "missed, with an error in a change of 13% (15% among films), against a bar of 10% and 69% for predicting no change", "least_change_taken_as_resolved": "17%"}}, "failed": {"Tauc gap, between like materials": "an error in a change of 29%, against a bar of 9% and 24% for predicting no change"}}, "remarks": ["Tauc's line is fitted to the cells' mean r²SCAN spectrum of independent electrons, raised by that much, where α is 100,000 to 400,000 cm⁻¹."], "density_g_per_cm3": {"mean": 5.652, "standard_error": 0.028, "cells": 6}, "youngs_modulus_gpa": {"mean": 26.845, "standard_error": 0.309, "cells": 6}, "refractive_index": {"mean": 3.452, "standard_error": 0.034, "cells": 4}, "static_dielectric_constant": {"mean": 21.325, "standard_error": 2.201, "cells": 4}, "tauc_gap_ev": {"mean": 1.009, "standard_error": 0.049, "cells": 4}, "mean_coordination": {"mean": 3.513, "standard_error": 0.036, "cells": 6}, "mean_bond_length_angstrom": {"mean": 2.623, "standard_error": 0.004, "cells": 6}, "formation_energy_ev_per_atom": {"mean": -0.128, "standard_error": 0.002, "cells": 6}, "reuss_lower_bound_on_youngs_modulus_gpa": 24.324, "neighbours": {"Ag": {"Ag": {"number": 0.926, "median_distance_angstrom": 2.942}, "Ge": {"number": 0.296, "median_distance_angstrom": 2.627}, "Sb": {"number": 0.463, "median_distance_angstrom": 2.85}, "Se": {"number": 2.981, "median_distance_angstrom": 2.684}}, "Ge": {"Ag": {"number": 0.314, "median_distance_angstrom": 2.627}, "Ge": {"number": 0.275, "median_distance_angstrom": 2.494}, "Sb": {"number": 0.373, "median_distance_angstrom": 2.708}, "Se": {"number": 2.912, "median_distance_angstrom": 2.425}}, "Sb": {"Ag": {"number": 0.49, "median_distance_angstrom": 2.85}, "Ge": {"number": 0.373, "median_distance_angstrom": 2.708}, "Sb": {"number": 0.314, "median_distance_angstrom": 2.939}, "Se": {"number": 2.304, "median_distance_angstrom": 2.648}}, "Se": {"Ag": {"number": 1.118, "median_distance_angstrom": 2.684}, "Ge": {"number": 1.031, "median_distance_angstrom": 2.425}, "Sb": {"number": 0.816, "median_distance_angstrom": 2.648}}}, "spectrum": {"note": "Near and below the gap it includes the defect states that so fast a quench leaves.", "photon_energy_ev": [0.5, 1.0, 1.5, 2.0, 2.5, 3.0, 3.5, 4.0], "epsilon_2": [0.0, 0.193, 3.266, 6.874, 9.831, 11.608, 12.044, 12.012]}, "notes_on_the_results": {"remarks": ["HSE06's highest filled and lowest empty levels at Γ, which may be a defect's, lie 1.27, 1.34, 1.12, 1.11 eV apart in the cells. It puts the six levels on each side of the gap 0.41 eV further apart, on average, than r²SCAN does.", "The cells' own indices are 3.437, 3.375, 3.541, 3.453, and those cells' mean density is 5.666 g/cm³."]}, "run_times": ["melt and quench on the learned potential PET-MAD-S 1.6 (with VASP's single points, to correct its pressure), 6 runs (98 to 102 atoms): 5,440 to 5,749 s each on 4 vCPUs (AMD EPYC).", "r²SCAN+rVV10 relaxation in VASP, 6 runs (98 to 102 atoms): 821 to 2,668 s each on 16 vCPUs (AMD EPYC, Intel Xeon).", "r²SCAN response to a field in VASP, 4 runs (98 to 102 atoms): 3,662 to 9,622 s each on 16 vCPUs (AMD EPYC, Intel Xeon).", "r²SCAN+rVV10 force constants in VASP, 4 runs (98 to 102 atoms): 363 to 1,640 s each on 16 vCPUs (AMD EPYC, Intel Xeon).", "r²SCAN+rVV10 elastic constants in VASP, 6 runs (98 to 102 atoms): 675 to 1,195 s each on 16 vCPUs (AMD EPYC, Intel Xeon).", "HSE06 levels in VASP, 4 runs (98 to 102 atoms): 154 to 371 s each on 16 vCPUs (AMD EPYC, Intel Xeon).", "r²SCAN optical spectrum in VASP, 4 runs (98 to 102 atoms): 366 to 922 s each on 16 vCPUs (AMD EPYC, Intel Xeon)."]}